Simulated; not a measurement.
{"material": "amorphous SiO₂/largely crystalline HfO₂ with an oxide layer of 50% Be and 50% Ra", "family": "dipole layers between amorphous silica and largely crystalline hafnia", "design": {"dopant": "Ra", "codopant": "Be", "share": 50}, "added_cations_1e14_per_cm2": {"Be": 3.63, "Ra": 3.63}, "method": "Learned potentials made this structure. NEP89 quenched the two films, and PET-MAD relaxed them, and then, with every mass set to 25 u, melted the middle of the stack at 5000 K, held it at 3200 K for 4.5 ps, cooled it to 1400 K in 9 ps and then to 100 K, and relaxed it. r²SCAN at 500 eV (PAW, Γ point, dipole correction) then relaxed it for up to 12 steps, towards 0.12 eV/Å. Atoms tagged 0 stayed where the potentials put them, and those tagged 2 moved as one body. The undoped stacks' and crystalline oxides' values were calculated beforehand in the DFT code, with the same PAW files. A threshold shift is the vacuum step of a blank, which is the same stack with a layer of HfO₂, less this stack's.", "check_against_measurements": "This method missed its check: for six elements, differences between mean shifts were 0.32 V off, where 0.25 was allowed and predicting no change gives 0.44. That supports a large change's direction, and not its size. The other quantities are unchecked. No measured shift was compared for Be. No measured shift was compared for Ra.", "limits": "There is no silicon channel, gate metal or fixed charge, and the layer was put at the interface by hand. The potentials have no explicit long-range electrostatics. PET-MAD's energies favour large dipoles more than r²SCAN's do, so it probably exaggerates differences between layers. The slab's free faces can set its gap. The melt's height is fixed by an assumed volume for each oxide, which the added thickness mostly repeats.", "note": "This is one small glass. Its step scatters from glass to glass by 0.6 to 1.2 V, depending on the layer, so only the mean of many is a prediction. A state's shares are as the DFT code divides it among the atoms, and another division would give other shares.", "zero_of_the_shifts": "The blank only adds HfO₂ to HfO₂, which should shift nothing, yet its vacuum step lies 0.26 ± 0.05 V from that of the stack with no layer, for an unknown cause. So the zero of these shifts is unsure by about that much, and those from the blank were mostly more negative than the measured ones.", "threshold_shift_of_all_cells_V": {"mean": -0.628, "standard_error": 0.077, "cells": 128, "mean_from_the_stack_with_no_layer": -0.363}, "r2SCAN": {"vacuum_step_hafnia_less_silica_eV": 0.025, "slab_gap_eV": 3.614, "highest_filled_state_shares": {"O": 0.91, "Si": 0.0, "Hf": 0.01, "Ra": 0.06, "Be": 0.02}, "lowest_empty_state_shares": {"O": 0.6, "Si": 0.08, "Hf": 0.08, "Ra": 0.17, "Be": 0.07}, "threshold_shift_V": -1.931, "largest_force_left_eV_per_angstrom": 0.095, "dopants": {"Be": {"effective_coordination_number": 2.94, "oxygen_bond_angstrom": 1.545, "share_of_its_oxygens_on_Si": 0.3, "share_of_its_oxygens_on_Hf": 0.5}, "Ra": {"effective_coordination_number": 5.07, "oxygen_bond_angstrom": 2.743, "share_of_its_oxygens_on_Si": 0.25, "share_of_its_oxygens_on_Hf": 0.7}}, "Si_O_Si_bridges": 46, "oxygens_on_one_Si": 4, "O_O_bonds": 0}, "structure_from_the_learned_potentials": {"cell_angstrom": [10.5, 10.5, 29.0], "elements": "O O O O O Si O Si O O O O Si O Si O Si O Si O O O O Si O Si Si Si O Si O O O Si O Si Si O Si Si O O Si O O Si O Si O O O O O O O Si Si O O O O Si O O O O O O Si O O Si O Hf O O O O Hf Hf O O Hf O O Hf O O Hf O Hf O O O O O Hf O Hf O O O O O O O Hf O O O Hf Hf Hf O O Hf O Hf Hf O O O Hf Hf Hf O O O O O O Hf Hf Hf O O Hf O O O O O O Hf Ra Be Be O Ra O O Be O Be O O O O Ra Ra", "tags": "0001011101010110011000000001011011100000001011011100110001011111101111011222212112112211212122221211222212212112211212122211112221121112111112121111111111111111", "positions_angstrom": [[1.98, 3.914, 8.005], [7.871, 2.614, 8.123], [5.545, 5.747, 6.627], [5.618, 8.688, 10.608], [4.013, 0.08, 6.047], [1.266, 2.038, 11.941], [4.842, 6.331, 11.928], [1.25, 5.067, 11.671], [9.98, 6.447, 5.245], [8.422, 3.822, 13.114], [4.756, 4.007, 8.395], [1.422, 1.374, 13.394], [0.583, 4.335, 8.735], [7.284, 10.184, 9.121], [4.308, 9.316, 11.353], [0.914, 9.46, 8.984], [7.845, 2.907, 6.508], [1.83, 3.607, 12.096], [2.11, 10.439, 9.583], [8.814, 4.104, 5.987], [8.344, 1.584, 5.672], [6.611, 7.559, 8.304], [1.002, 4.284, 5.591], [5.262, 9.753, 6.663], [1.362, 9.98, 6.471], [8.335, 0.04, 6.195], [10.143, 5.045, 6.086], [6.938, 3.266, 13.553], [5.351, 8.254, 6.04], [6.095, 5.361, 11.898], [7.17, 2.824, 15.052], [2.798, 0.661, 8.298], [10.313, 5.423, 12.417], [7.327, 1.333, 9.11], [3.91, 2.1, 13.652], [9.176, 7.733, 5.884], [5.084, 4.227, 6.825], [10.095, 8.07, 7.18], [2.203, 3.553, 6.417], [0.196, 9.522, 7.536], [6.27, 3.27, 6.257], [4.989, 9.603, 8.25], [4.728, 1.838, 12.317], [9.394, 0.018, 7.45], [10.231, 2.363, 11.61], [5.181, 3.298, 9.807], [2.123, 1.965, 6.112], [3.576, 6.806, 12.816], [4.223, 2.764, 11.04], [6.07, 4.431, 10.576], [6.756, 10.362, 6.534], [8.835, 9.25, 5.266], [3.755, 8.435, 12.635], [8.347, 1.566, 10.319], [10.26, 2.956, 8.907], [2.582, 0.539, 6.699], [6.294, 7.138, 6.757], [3.089, 9.392, 10.316], [7.734, 7.048, 6.076], [3.534, 6.404, 14.363], [8.823, 4.243, 10.55], [8.818, 4.948, 11.995], [7.599, 6.031, 11.963], [2.245, 6.252, 12.085], [1.756, 1.091, 10.696], [10.331, 5.324, 7.688], [5.844, 1.865, 9.42], [0.962, 5.107, 10.092], [9.408, 2.75, 10.284], [5.953, 4.542, 13.314], [3.7, 4.014, 6.009], [6.194, 8.957, 9.11], [5.225, 1.106, 16.334], [1.835, 7.379, 22.227], [5.332, 0.696, 23.755], [0.084, 1.01, 21.928], [5.332, 3.504, 23.693], [5.306, 4.848, 19.318], [8.836, 2.129, 22.222], [5.254, 1.124, 18.367], [1.863, 10.161, 19.972], [1.832, 0.697, 23.75], [3.673, 3.847, 19.712], [7.617, 7.889, 17.805], [5.336, 8.757, 23.701], [5.336, 7.38, 22.232], [3.358, 7.596, 18.009], [5.346, 10.134, 19.701], [3.586, 10.045, 23.326], [1.749, 7.613, 20.023], [0.086, 10.047, 23.324], [7.092, 2.314, 18.1], [3.584, 1.011, 21.935], [8.835, 5.944, 23.752], [5.33, 5.943, 23.755], [7.089, 8.788, 21.75], [1.837, 1.12, 18.592], [0.084, 6.263, 21.933], [8.924, 1.165, 18.488], [5.387, 7.696, 20.062], [1.833, 5.943, 23.748], [3.584, 6.264, 21.932], [1.831, 3.504, 23.687], [7.084, 6.264, 21.939], [5.268, 2.381, 20.045], [3.578, 3.533, 21.738], [0.082, 4.793, 23.317], [7.566, 5.007, 17.852], [0.084, 8.784, 21.747], [0.174, 2.467, 18.199], [0.138, 3.88, 19.64], [3.581, 4.793, 23.319], [5.333, 2.129, 22.226], [8.862, 2.444, 20.056], [1.405, 6.975, 15.971], [7.086, 10.046, 23.331], [8.809, 10.131, 19.789], [1.833, 2.128, 22.219], [7.039, 8.924, 19.586], [1.838, 8.755, 23.696], [8.833, 3.505, 23.691], [0.08, 3.534, 21.734], [1.678, 6.511, 18.022], [8.876, 6.364, 18.52], [0.127, 9.032, 19.69], [0.218, 10.437, 18.072], [7.083, 3.538, 21.74], [7.085, 1.014, 21.941], [8.836, 8.756, 23.704], [10.482, 7.752, 18.081], [3.46, 2.673, 18.022], [7.083, 4.794, 23.324], [7.107, 3.838, 19.511], [3.63, 8.849, 19.57], [8.797, 7.633, 20.128], [8.839, 0.698, 23.752], [7.165, 1.004, 15.961], [1.86, 2.431, 20.132], [1.987, 4.938, 19.425], [9.109, 1.289, 16.418], [10.444, 5.172, 17.932], [3.593, 8.787, 21.745], [2.15, 2.422, 15.726], [8.836, 7.383, 22.232], [5.436, 5.982, 16.748], [6.916, 8.904, 16.677], [2.876, 3.37, 16.682], [6.331, 2.088, 12.619], [10.195, 9.261, 15.729], [2.762, 4.944, 16.592], [8.876, 4.947, 20.0], [2.503, 6.06, 15.481], [7.63, 9.675, 15.37], [2.529, 2.047, 14.29], [3.455, 10.484, 18.048], [7.082, 10.378, 17.829], [5.528, 8.429, 16.339], [4.655, 0.253, 11.968], [3.781, 9.64, 15.375], [10.183, 3.57, 15.63]]}, "structure_after_r2SCAN": {"cell_angstrom": [10.5, 10.5, 29.0], "elements": "O O O O O Si O Si O O O O Si O Si O Si O Si O O O O Si O Si Si Si O Si O O O Si O Si Si O Si Si O O Si O O Si O Si O O O O O O O Si Si O O O O Si O O O O O O Si O O Si O Hf O O O O Hf Hf O O Hf O O Hf O O Hf O Hf O O O O O Hf O Hf O O O O O O O Hf O O O Hf Hf Hf O O Hf O Hf Hf O O O Hf Hf Hf O O O O O O Hf Hf Hf O O Hf O O O O O O Hf Ra Be Be O Ra O O Be O Be O O O O Ra Ra", "tags": "0001011101010110011000000001011011100000001011011100110001011111101111011222212112112211212122221211222212212112211212122211112221121112111112121111111111111111", "positions_angstrom": [[1.98, 3.914, 8.005], [7.871, 2.614, 8.123], [5.545, 5.747, 6.627], [5.647, 8.717, 10.604], [4.013, 0.08, 6.047], [1.32, 2.05, 11.947], [4.892, 6.29, 11.79], [1.282, 5.105, 11.633], [9.98, 6.447, 5.245], [8.485, 3.821, 13.074], [4.756, 4.007, 8.395], [1.51, 1.404, 13.395], [0.583, 4.335, 8.735], [7.3, 10.19, 9.097], [4.327, 9.338, 11.344], [0.914, 9.46, 8.984], [7.845, 2.907, 6.508], [1.844, 3.635, 12.032], [2.121, 10.435, 9.591], [8.814, 4.104, 5.987], [8.344, 1.584, 5.672], [6.611, 7.559, 8.304], [1.002, 4.284, 5.591], [5.262, 9.753, 6.663], [1.362, 9.98, 6.471], [8.335, 0.04, 6.195], [10.143, 5.045, 6.086], [7.008, 3.227, 13.502], [5.351, 8.254, 6.04], [6.159, 5.342, 11.852], [7.234, 2.762, 14.981], [2.798, 0.661, 8.298], [10.354, 5.467, 12.391], [7.331, 1.341, 9.122], [3.977, 2.176, 13.628], [9.176, 7.733, 5.884], [5.084, 4.227, 6.825], [10.095, 8.07, 7.18], [2.203, 3.553, 6.417], [0.196, 9.522, 7.536], [6.27, 3.27, 6.257], [4.989, 9.603, 8.25], [4.768, 1.863, 12.297], [9.394, 0.018, 7.45], [10.27, 2.305, 11.606], [5.209, 3.296, 9.799], [2.123, 1.965, 6.112], [3.658, 6.784, 12.715], [4.245, 2.796, 11.022], [6.165, 4.391, 10.535], [6.756, 10.362, 6.534], [8.835, 9.25, 5.266], [3.816, 8.416, 12.593], [8.352, 1.575, 10.322], [10.26, 2.956, 8.907], [2.582, 0.539, 6.699], [6.294, 7.138, 6.757], [3.105, 9.381, 10.298], [7.734, 7.048, 6.076], [3.677, 6.316, 14.225], [8.891, 4.242, 10.54], [8.869, 4.959, 11.979], [7.651, 6.039, 11.923], [2.288, 6.293, 12.0], [1.79, 1.091, 10.691], [10.331, 5.324, 7.688], [5.838, 1.849, 9.392], [0.973, 5.143, 10.056], [9.442, 2.736, 10.305], [6.029, 4.525, 13.27], [3.7, 4.014, 6.009], [6.205, 8.966, 9.108], [5.495, 0.954, 16.218], [2.105, 7.617, 22.076], [5.602, 0.934, 23.604], [0.354, 1.247, 21.778], [5.601, 3.741, 23.542], [5.595, 5.025, 19.09], [9.105, 2.367, 22.072], [5.522, 1.311, 18.227], [2.098, 10.389, 19.855], [2.102, 0.934, 23.599], [3.969, 4.045, 19.558], [7.808, 8.018, 17.63], [5.606, 8.994, 23.55], [5.606, 7.618, 22.081], [3.661, 7.85, 17.833], [5.615, 10.339, 19.559], [3.855, 10.283, 23.176], [2.035, 7.832, 19.862], [0.356, 10.285, 23.174], [7.308, 2.539, 17.98], [3.854, 1.248, 21.784], [9.105, 6.182, 23.602], [5.6, 6.18, 23.604], [7.358, 9.026, 21.599], [2.091, 1.317, 18.443], [0.354, 6.5, 21.782], [9.168, 1.351, 18.363], [5.652, 7.926, 19.937], [2.103, 6.181, 23.597], [3.854, 6.501, 21.782], [2.101, 3.741, 23.537], [7.354, 6.502, 21.789], [5.512, 2.585, 19.924], [3.848, 3.771, 21.587], [0.352, 5.03, 23.166], [7.953, 5.123, 17.627], [0.354, 9.021, 21.596], [0.408, 2.693, 18.065], [0.417, 4.106, 19.486], [3.85, 5.031, 23.168], [5.603, 2.366, 22.075], [9.12, 2.669, 19.911], [1.776, 7.228, 15.858], [7.356, 10.284, 23.18], [9.096, 10.342, 19.691], [2.103, 2.366, 22.068], [7.309, 9.116, 19.408], [2.108, 8.992, 23.545], [9.103, 3.742, 23.54], [0.349, 3.772, 21.583], [1.966, 6.738, 17.909], [9.137, 6.57, 18.358], [0.382, 9.254, 19.529], [0.471, 10.652, 17.944], [7.352, 3.775, 21.589], [7.354, 1.252, 21.79], [9.106, 8.993, 23.554], [10.755, 7.964, 17.933], [3.774, 2.852, 17.86], [7.352, 5.032, 23.173], [7.396, 4.048, 19.347], [3.894, 9.066, 19.438], [9.046, 7.848, 19.965], [9.109, 0.935, 23.601], [7.43, 0.87, 15.86], [2.136, 2.655, 19.968], [2.288, 5.157, 19.29], [9.316, 1.399, 16.274], [10.744, 5.41, 17.812], [3.863, 9.024, 21.594], [2.274, 2.416, 15.755], [9.106, 7.62, 22.082], [5.723, 5.55, 16.317], [7.245, 8.496, 16.189], [3.018, 3.457, 16.59], [6.388, 2.09, 12.52], [10.586, 9.473, 15.552], [2.884, 5.004, 16.454], [9.14, 5.183, 19.857], [2.689, 6.121, 15.39], [7.993, 9.577, 15.3], [2.627, 2.032, 14.324], [3.7, 10.657, 17.967], [7.403, 10.638, 17.822], [5.988, 7.931, 15.658], [4.653, 0.288, 11.922], [4.011, 9.313, 15.5], [10.266, 3.74, 15.649]]}, "run_times": ["melt and quench of 2 cells with the learned potential PET-MAD, 64 runs (160 atoms): 2,158 to 6,108 s each on 4 vCPUs (AMD EPYC, Intel Xeon).", "r²SCAN relaxation, 128 runs (160 atoms): 242 to 1,417 s each on 16 vCPUs (AMD EPYC, Intel Xeon).", "HSE06 single point, 4 runs (160 atoms): 644 to 973 s each on 16 vCPUs (AMD EPYC, Intel Xeon)."]}